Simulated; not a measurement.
{"formula": "CaMg3O4", "space_group": "Pmmm", "property": "infrared spectrum", "method": {"name": "r²SCAN, from the harmonic vibrations at Γ and the Born charges", "program": "dft", "known_error": "In our tests of r²SCAN on 200 measured infrared and Raman lines of 41 crystals, half of the frequencies were within 1.6% and nine in ten within 7%, soft ones worst, but no intensity was compared with a measurement."}, "notes": ["By symmetry, the optical modes are 2Ag + 2B2g + 2B3g, seen in Raman spectra alone; and 5B1u + 5B2u + 5B3u, seen in infrared spectra alone.", "Only a few kinds of bond are examined in naming a mode's motion, so it may also stretch others.", "The lines are at their harmonic, transverse frequencies. Stability away from Γ wasn't calculated. Intensities are areas, averaged over directions and for a mole of the formula as it's written. A relative one has the largest as 100, and is null where symmetry forbids the line. Brackets give the direction of the field that is absorbed. Only the main shares of the kinetic energy are given.", "The remaining notes are on the crystal's structure and ground state.", "The gap in r²SCAN is typically 20 to 30% too narrow, by our tests."], "structure": {"cell": {"a": 3.067, "b": 4.426, "c": 6.198}, "sites": [["Ca", "1a", 0, 0, 0], ["Mg", "1c", 0, 0, 0.5], ["Mg", "2t", 0.5, 0.5, 0.2617], ["O", "1e", 0, 0.5, 0], ["O", "1g", 0, 0.5, 0.5], ["O", "2s", 0.5, 0, 0.2734]], "relaxed_in": "r²SCAN", "starting_structure": "a calculated one from the Open Quantum Materials Database"}, "values": {"infrared_active_lines": 15, "strongest_line_cm-1": 230, "its_intensity_km_per_mol": 1238, "total_intensity_km_per_mol": 5141, "highest_polar_longitudinal_frequency_cm-1": 701, "lines": [{"frequency_cm-1": 152, "symmetry": "B3u (∥ a)", "relative_intensity": 29, "raman_active": false, "kinetic_energy": "O 91%", "motion": "stretches Mg–O"}, {"frequency_cm-1": 216, "symmetry": "B2g", "relative_intensity": null, "raman_active": true, "kinetic_energy": "Mg 98%"}, {"frequency_cm-1": 228, "symmetry": "B3u (∥ a)", "relative_intensity": 0, "raman_active": false, "kinetic_energy": "Ca 63%, Mg 29%"}, {"frequency_cm-1": 230, "symmetry": "B2u (∥ b)", "relative_intensity": 100, "raman_active": false, "kinetic_energy": "O 66%, Mg 30%", "motion": "stretches Mg–O"}, {"frequency_cm-1": 247, "symmetry": "B3g", "relative_intensity": null, "raman_active": true, "kinetic_energy": "Mg 83%, O 17%", "motion": "stretches Mg–O"}, {"frequency_cm-1": 255, "symmetry": "B1u (∥ c)", "relative_intensity": 2, "raman_active": false, "kinetic_energy": "Mg 61%, Ca 29%"}, {"frequency_cm-1": 255, "symmetry": "B2u (∥ b)", "relative_intensity": 7, "raman_active": false, "kinetic_energy": "Mg 66%, Ca 28%"}, {"frequency_cm-1": 272, "symmetry": "B1u (∥ c)", "relative_intensity": 73, "raman_active": false, "kinetic_energy": "O 79%, Mg 18%", "motion": "stretches Mg–O"}, {"frequency_cm-1": 282, "symmetry": "B3u (∥ a)", "relative_intensity": 8, "raman_active": false, "kinetic_energy": "Mg 87%"}, {"frequency_cm-1": 329, "symmetry": "B2u (∥ b)", "relative_intensity": 0, "raman_active": false, "kinetic_energy": "Mg 45%, O 32%, Ca 23%", "motion": "stretches Mg–O"}, {"frequency_cm-1": 340, "symmetry": "B3g", "relative_intensity": null, "raman_active": true, "kinetic_energy": "O 83%, Mg 17%"}, {"frequency_cm-1": 375, "symmetry": "B3u (∥ a)", "relative_intensity": 51, "raman_active": false, "kinetic_energy": "O 79%, Mg 21%", "motion": "stretches Mg–O"}, {"frequency_cm-1": 383, "symmetry": "B1u (∥ c)", "relative_intensity": 9, "raman_active": false, "kinetic_energy": "Mg 36%, O 35%, Ca 28%"}, {"frequency_cm-1": 386, "symmetry": "Ag", "relative_intensity": null, "raman_active": true, "kinetic_energy": "Mg 86%"}, {"frequency_cm-1": 415, "symmetry": "B2g", "relative_intensity": null, "raman_active": true, "kinetic_energy": "O 98%"}, {"frequency_cm-1": 454, "symmetry": "B3u (∥ a)", "relative_intensity": 46, "raman_active": false, "kinetic_energy": "O 76%, Mg 17%", "motion": "stretches Mg–O and Ca–O"}, {"frequency_cm-1": 454, "symmetry": "B1u (∥ c)", "relative_intensity": 45, "raman_active": false, "kinetic_energy": "O 77%, Mg 16%"}, {"frequency_cm-1": 477, "symmetry": "B2u (∥ b)", "relative_intensity": 3, "raman_active": false, "kinetic_energy": "O 74%, Mg 16%"}, {"frequency_cm-1": 530, "symmetry": "B1u (∥ c)", "relative_intensity": 10, "raman_active": false, "kinetic_energy": "O 62%, Mg 28%"}, {"frequency_cm-1": 566, "symmetry": "B2u (∥ b)", "relative_intensity": 31, "raman_active": false, "kinetic_energy": "O 85%", "motion": "stretches Ca–O"}, {"frequency_cm-1": 604, "symmetry": "Ag", "relative_intensity": null, "raman_active": true, "kinetic_energy": "O 86%", "motion": "stretches Ca–O and Mg–O"}]}, "ground_state": {"method": "r²SCAN", "program": "dft", "energy_above_hull_meV_per_atom": 101, "magnetic_order": "none"}, "notes_on_the_results": {"notes": ["The Born charges, as means over directions and each element's atoms, are 2.31 for Ca, 2.04 for Mg and −2.11 for O."]}, "run_times": {"this_property": ["r²SCAN DFPT Γ-point phonons, permittivity and Born charges with their ground state (8 atoms, 108 k-points, further k-points of its own for the field's response): 18 s on 16 vCPUs (Intel Xeon)."]}}